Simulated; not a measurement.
{"title": "A matched pair for the selective deposition of Mo: Mo(CO)₆, with no inhibitor, on Mo(110) and on SiOCH", "precursor": "Mo(CO)₆ [hexacarbonylmolybdenum]", "co-reactant": "H₂ [hydrogen]", "series": ["Selective deposition: each precursor, with no inhibitor, on two surfaces. The first is bare Mo(110), and the second is methylated amorphous SiO₂ (a model of SiOCH), with 2.8 Si–CH₃ and 1.4 OH per nm²", "Selective deposition: Mo(CO)₆ [hexacarbonylmolybdenum], with no inhibitor, on two surfaces. The first is bare Mo(110), and the second is each member in turn"], "method": "Plane-wave PAW DFT, on periodic slabs. Learned potentials quenched any glass and proposed the poses and paths, and r²SCAN+rVV10 refined the lowest, so it gives the structures, bond lengths and charges. The other functionals' energies are single points on those structures, with hybrids only where the slab has a gap. A lower pose or path may exist, and only a few sorts of first reaction were searched.", "known_errors": "Such calculations failed our test of whether they predict a measured selectivity. A kinetic rule, which we fixed beforehand, turned their energies into a call of growth on one surface, on the other, or with no selectivity. It was right for 22 of 50 published cases (44%), where always saying “no selectivity” is right for 25. Of the 25 selective cases it got 6 and had 3 backwards, and it called 9 of the other 25 selective. Where all the functionals agreed it was right for 19 of 38. On 24 further cases it got 11, as does that same guess. This tests the slabs, the energies and that rule together, and says nothing of any one energy's accuracy. The simpler comparisons of rates that are given here weren't tested themselves, and neither they nor the methods' agreement should be read as a forecast of whether or where a film grows. Each surface is one small, ideal patch, which is taken to stay as it is. A rate is that of the most reactive site that was found, however scarce, so a face with few such sites can seem as reactive as one with many. Steps, grain boundaries, dirt, later reactions, the precursor's decomposition in the gas and the growth of nuclei are left out, so a ratio of first steps' rates isn't a film's selectivity. This method's transition states missed our check against measurements: r²SCAN+rVV10 put 18 of 19, mostly of small molecules on silicon and metals, lower against the gas than experiments do, and was off by 0.38 eV on average (76% of their mean size, or 3.7 decades in a rate at 250 °C), and rev-vdW-DF2 by 0.30 eV (59%). A second check judged r²SCAN+rVV10's mean errors by pass marks that we fixed beforehand. Its measurements are mostly of small molecules, and its desorptions mostly of weakly bound ones, near 200 K. The 55 free-energy barriers to desorption from metals were 22% off, mostly too high, which passes, but is no better than guessing one value for all (rev-vdW-DF2 was 30% off, mostly too low, and misses). Without Au and Ag r²SCAN+rVV10's error is 32%, which would miss. The 31 on bare oxides and graphite were 18% off, which passes (rev-vdW-DF2 was 29% off, and misses). The 20 prefactors of desorption were 1.5 decades off, mostly too high, which only just passes, but is no better than guessing one value for all. The 16 free-energy barriers to a first reaction on metals were 26% off, mostly too low, which misses (rev-vdW-DF2 was 26% off, mostly too low, and misses). The 14 free-energy barriers to a layer's decomposition on metals were 51% off, mostly too high, which misses, and is no better than guessing one value for all (rev-vdW-DF2 was 50% off, and misses). The worst was four times too high, in a perfect layer that left its fragments no free site, and 3 more layers gave no value. The 10 chances that a precursor reacts at a collision were 4.2 decades off, too high in 8, which misses, and is no better than guessing one value for all (rev-vdW-DF2 was 4.0 decades off, too high in 8, and misses). About half of those references are our estimates from the dose that saturates a face, whereas the calculation is for its best site. The 12 chances that H₂ or CH₄ reacts at a collision with a metal were 1.6 decades off, too high in 12, which passes (rev-vdW-DF2 was 1.0 decades off, too high in 10, and passes). The 43 full layers' densities were 27% off, which misses. On metals the outcome was right for 42 of 43 molecules that react on heating, and 18 of 27 that leave whole, which misses. Another 5 of its slowest cases hadn't ended. No rate was checked for a precursor of Mo, Ru or Hf, on a native oxide, or for any precursor on a layer. The SiOCH slab may not be in its lowest form. ", "definitions": "Energies are electronic ones, in eV, with no zero-point term. A binding energy, a top and a reaction energy count from the surface and the molecule apart, and are negative where they lie lower. A reaction's top is its highest saddle, or what stands in for one, and its products may lie higher still. Its barrier is that top above the whole molecule's bound state, as it's given. No barrier was searched between that state and the gas or a path's start, so the desorption barrier is taken as the binding's size. A reaction's values are those of the site where its path was followed, and its product may lie lower at another. A table of the fastest reaction's rates takes each method's own fastest at each temperature. A star marks what is bound to the surface, and ·H a molecule or ligand that has taken up a hydrogen.", "rates": {"about": "Rates are by transition-state theory, from each named method's energies on r²SCAN+rVV10's structures, with a value for each temperature. The spread is the range of the methods' logarithms. rev-vdW-DF2 and optB88-vdW are close kin, so their agreement shows little. Gases are ideal, with their translation, rigid rotation, symmetry number and spin. Calculated vibrations are r²SCAN+rVV10's harmonic ones, of the whole molecule and of the surface's light atoms that it engages. A small imaginary one counts as real, and any under 50 cm⁻¹ is raised to that. Every site is taken to cover 0.2 nm², to match the calculated one, to ignore its neighbours and to trap each molecule that strikes it while it's empty. Desorption follows from that by detailed balance. “At once” marks a constant over kT/h, about 10¹³ s⁻¹, where this theory fails and no spread is given. A reaction's rate is how fast an unreacted site is converted for good, if that were its only reaction. A product can fall back until its by-product leaves, or until a further step uses it up, which is assumed to take a second. Only the time that a site spends unreacted is counted, so a rate can exceed that step's. An H atom that splits off an arriving molecule on a metal is assumed not to return. The rate includes the wait for a molecule, so it can't exceed the collisions, and methods that all reach that limit may still differ on the barrier. Tunnelling, other conformers and a weakly bound molecule's free gliding are left out, so the spread isn't the whole error. These are single steps on an ideal face, and not rates of growth.", "celsius": [150, 250, 350], "pressures_Pa": {"precursor": 10, "co-reactant": 100}}, "surfaces": {"Mo(110)": {"is": "bare Mo(110)", "work_function_eV": {"r²SCAN+rVV10": 4.74}}, "SiOCH": {"is": "methylated amorphous SiO₂ (a model of SiOCH), with 2.8 Si–CH₃ and 1.4 OH per nm²", "note": "This is one patch of 1.5 nm² of one glass, whose sites differ from each other and from other patches'. It has strained small rings, and hollows about 5 Å deep. Its methyls are all on top, where a real low-k film also has them inside, and often pores.", "slab's_band_edges_from_the_vacuum_eV": {"r²SCAN+rVV10": {"highest_filled": -7.73, "lowest_empty": -1.43}, "HSE06-D3(BJ)": {"highest_filled": -8.57, "lowest_empty": -1.24}}}}, "precursor_on_the_clean_surfaces": {"Mo(110)": {"cell": "1.12 nm², 64 atoms before the gas, 3×3 k-points and 540 eV", "doubts": ["Some of these results are doubtful; see the notes after them."], "whole_molecule": {"held_by": "9 bonds between its C and the face's Mo, 4 bonds between its Mo and the face's Mo and 5 bonds between its O and the face's Mo", "shortest_distances_Å": {"its C to the face's Mo": 2.02, "its Mo to the face's Mo": 2.69, "its O to the face's Mo": 2.12}, "its_most_stretched_bond": "Mo–C, by 22%", "bader_charge_of_the_bound_molecule_e": -3.18, "binding_energy_eV": {"r²SCAN+rVV10": -5.35, "rev-vdW-DF2": -4.77, "optB88-vdW": -4.51, "spread": "0.84 eV (16%)"}, "vibrations": "calculated", "desorption": {"log10_prefactor_per_second_at_250_C": 20.0, "log10_rate_constant_per_second": {"r²SCAN+rVV10": [-44.3, -32.0, -23.7], "rev-vdW-DF2": [-37.4, -26.4, -19.0], "optB88-vdW": [-34.3, -23.9, -16.9], "spread": [10.0, 8.1, 6.8]}}}, "fastest_reaction_by_r²SCAN+rVV10_at_250_C": {"equation": "Mo(CO)₆ → Mo(CO)₅* + CO*", "doubts": ["Some of these results are doubtful; see the notes after them."], "sort": "scission of its Mo–CO bond", "lengths_at_its_top_Å": {"Mo–C, parting": 2.7}, "bader_charge_of_the_gas's_atoms_at_its_end_e": -3.06, "barrier_eV": {"r²SCAN+rVV10": 0.04, "rev-vdW-DF2": 0.15, "optB88-vdW": 0.19, "spread": "0.15 eV"}, "top_eV": {"r²SCAN+rVV10": -5.31, "rev-vdW-DF2": -4.62, "optB88-vdW": -4.32, "spread": "0.99 eV (19%)"}, "reaction_energy_eV": {"r²SCAN+rVV10": -5.92, "rev-vdW-DF2": -5.3, "optB88-vdW": -5.03, "spread": "0.89 eV (15%)"}, "vibrations": "calculated", "log10_prefactor_per_second_at_250_C": 12.5, "notes_on_the_results": {"doubts": ["One of its bonds parts where no saddle was located, so its saddle is that of another stage.", "Its reaction energy is that of a lower form of the product, to which no way was calculated."]}}, "log10_rate_of_the_fastest_reaction_per_site_per_second": {"r²SCAN+rVV10": [4.2, 4.1, 4.1], "rev-vdW-DF2": [4.2, 4.1, 4.1], "optB88-vdW": [4.2, 4.1, 4.1], "spread": [0.0, 0.0, 0.0]}, "notes_on_the_results": {"doubts": ["The bound molecule has a bond far longer than in the gas (Mo–C, by 22%), so it's only loosely called whole."]}}, "SiOCH": {"cell": "1.45 nm², 109 atoms before the gas, 1×1 k-points and 540 eV", "whole_molecule": {"held_by": "no bond or hydrogen bond, going by distances", "shortest_distances_Å": {"its O to the face's H": 2.3}, "bader_charge_of_the_bound_molecule_e": -0.01, "binding_energy_eV": {"r²SCAN+rVV10": -0.6, "rev-vdW-DF2": -0.5, "optB88-vdW": -0.75, "HSE06-D3(BJ)": -0.71, "ωB97M-V": -0.63, "spread": "0.25 eV (42%)"}, "vibrations": "calculated", "desorption": {"log10_prefactor_per_second_at_250_C": 16.9, "log10_rate_constant_per_second": {"r²SCAN+rVV10": [11.0, 12.1, 12.9], "rev-vdW-DF2": [12.3, "at once", "at once"], "optB88-vdW": [9.2, 10.7, 11.7], "HSE06-D3(BJ)": [9.7, 11.1, 12.0], "ωB97M-V": [10.6, 11.9, 12.7], "spread": [3.1, null, null]}}}, "fastest_reaction_by_r²SCAN+rVV10_at_250_C": {"equation": "Mo(CO)₆ → Mo(CO)₅* + CO", "sort": "loss of its CO to the gas", "lengths_at_its_top_Å": {"Mo–C, parting": 3.1, "Mo–O, forming": 2.89}, "barrier_eV": {"r²SCAN+rVV10": 1.38, "rev-vdW-DF2": 1.35, "optB88-vdW": 1.3, "HSE06-D3(BJ)": 1.35, "ωB97M-V": 1.26, "spread": "0.12 eV (9%)"}, "top_eV": {"r²SCAN+rVV10": 0.78, "rev-vdW-DF2": 0.86, "optB88-vdW": 0.55, "HSE06-D3(BJ)": 0.64, "ωB97M-V": 0.63, "spread": "0.31 eV (40%)"}, "reaction_energy_with_the_by_product_in_the_gas_eV": {"r²SCAN+rVV10": 0.64, "rev-vdW-DF2": 0.73, "optB88-vdW": 0.5, "HSE06-D3(BJ)": 0.51, "ωB97M-V": 0.44, "spread": "0.29 eV (45%)"}, "desorption_barrier_of_the_by_product_eV": {"r²SCAN+rVV10": 0.16, "rev-vdW-DF2": 0.12, "optB88-vdW": 0.22, "HSE06-D3(BJ)": 0.16, "ωB97M-V": 0.17, "spread": "0.10 eV (62%)"}, "vibrations": "calculated", "log10_prefactor_per_second_at_250_C": 13.6}, "log10_rate_of_the_fastest_reaction_per_site_per_second": {"r²SCAN+rVV10": [-9.5, -7.6, -6.2], "rev-vdW-DF2": [-10.4, -8.3, -6.9], "optB88-vdW": [-6.8, -5.4, -4.4], "HSE06-D3(BJ)": [-7.8, -6.2, -5.1], "ωB97M-V": [-7.7, -6.1, -5.0], "spread": [3.6, 2.9, 2.5]}}}, "co_reactant_on_the_clean_surface": {"Mo(110)": {"cell": "1.12 nm², 64 atoms before the gas, 3×3 k-points and 510 eV", "whole_molecule": {"held_by": "2 bonds between its H and the face's Mo", "shortest_distances_Å": {"its H to the face's Mo": 1.88}, "its_most_stretched_bond": "H–H, by 17%", "bader_charge_of_the_bound_molecule_e": -0.17, "binding_energy_eV": {"r²SCAN+rVV10": -0.5, "rev-vdW-DF2": -0.4, "optB88-vdW": -0.35, "spread": "0.15 eV (30%)"}, "vibrations": "calculated", "desorption": {"log10_prefactor_per_second_at_250_C": 14.5, "log10_rate_constant_per_second": {"r²SCAN+rVV10": [9.2, 10.2, 10.9], "rev-vdW-DF2": [10.3, 11.1, 11.7], "optB88-vdW": [10.9, 11.6, 12.1], "spread": [1.7, 1.4, 1.2]}}}, "fastest_reaction_by_r²SCAN+rVV10_at_250_C": {"equation": "H₂ → H* + H*", "sort": "scission of its H–H bond", "lengths_at_its_top_Å": {"H–H, parting": 1.06}, "bader_charge_of_the_gas's_atoms_at_its_end_e": -0.98, "barrier_eV": {"r²SCAN+rVV10": 0.05, "rev-vdW-DF2": 0.07, "optB88-vdW": 0.08, "spread": "0.03 eV"}, "top_eV": {"r²SCAN+rVV10": -0.45, "rev-vdW-DF2": -0.34, "optB88-vdW": -0.27, "spread": "0.18 eV (40%)"}, "reaction_energy_eV": {"r²SCAN+rVV10": -1.62, "rev-vdW-DF2": -1.41, "optB88-vdW": -1.33, "spread": "0.29 eV (18%)"}, "vibrations": "calculated"}, "log10_rate_of_the_fastest_reaction_per_site_per_second": {"r²SCAN+rVV10": [6.3, 6.2, 6.2], "rev-vdW-DF2": [6.3, 6.2, 6.1], "optB88-vdW": [6.2, 6.2, 6.1], "spread": [0.1, 0.0, 0.1]}}}, "co_reactant_on_what_the_precursor_leaves_at_250_C": {"SiOCH": {"the_fragment": "It's the product of Mo(CO)₆ → Mo(CO)₅* + CO. The fragment is taken as given. By r²SCAN+rVV10 at 250 °C and 10 Pa it forms at 10^-7.6 s⁻¹ for each site. An atom that is called the face's may be the fragment's.", "cell": "1.45 nm², 120 atoms before the gas, 1×1 k-points and 540 eV", "whole_molecule": {"held_by": "no bond or hydrogen bond, going by distances", "shortest_distances_Å": {"its H to the face's O": 2.57}, "bader_charge_of_the_bound_molecule_e": 0.0, "binding_energy_eV": {"r²SCAN+rVV10": -0.08, "rev-vdW-DF2": -0.1, "optB88-vdW": -0.15, "HSE06-D3(BJ)": -0.12, "ωB97M-V": -0.11, "spread": "0.07 eV"}, "vibrations": "calculated", "desorption": {"log10_prefactor_per_second_at_250_C": 12.5, "log10_rate_constant_per_second": {"r²SCAN+rVV10": [12.6, 12.6, 12.6], "rev-vdW-DF2": [12.3, 12.4, 12.4], "optB88-vdW": [11.8, 11.9, 12.0], "HSE06-D3(BJ)": [12.1, 12.2, 12.3], "ωB97M-V": [12.3, 12.3, 12.3], "spread": [0.8, 0.7, 0.6]}}}, "fastest_reaction_by_r²SCAN+rVV10_at_250_C": {"equation": "Mo(CO)₅* + H₂ → Mo(CO)₅(H₂), which leaves the face", "sort": "displacement of the whole fragment from the face", "lengths_at_its_top_Å": {"Mo–O, parting": 3.1, "Mo–H, forming": 2.82}, "barrier_eV": {"r²SCAN+rVV10": 0.48, "rev-vdW-DF2": 0.46, "optB88-vdW": 0.51, "HSE06-D3(BJ)": 0.47, "ωB97M-V": 0.48, "spread": "0.05 eV (10%)"}, "top_eV": {"r²SCAN+rVV10": 0.39, "rev-vdW-DF2": 0.36, "optB88-vdW": 0.35, "HSE06-D3(BJ)": 0.35, "ωB97M-V": 0.37, "spread": "0.04 eV (10%)"}, "reaction_energy_with_the_by_product_in_the_gas_eV": {"r²SCAN+rVV10": 0.45, "rev-vdW-DF2": 0.37, "optB88-vdW": 0.61, "HSE06-D3(BJ)": 0.52, "ωB97M-V": 0.4, "spread": "0.24 eV (53%)"}, "desorption_barrier_of_the_by_product_eV": {"r²SCAN+rVV10": 0.59, "rev-vdW-DF2": 0.49, "optB88-vdW": 0.74, "HSE06-D3(BJ)": 0.67, "ωB97M-V": 0.61, "spread": "0.25 eV (42%)"}, "vibrations": "calculated", "log10_prefactor_per_second_at_250_C": 11.8}, "log10_rate_of_the_fastest_reaction_per_site_per_second": {"r²SCAN+rVV10": [-0.3, 0.7, 1.5], "rev-vdW-DF2": [0.1, 1.1, 1.7], "optB88-vdW": [0.2, 1.1, 1.8], "HSE06-D3(BJ)": [0.1, 1.1, 1.8], "ωB97M-V": [-0.1, 0.9, 1.6], "spread": [0.5, 0.4, 0.3]}, "other_reactions": [{"equation": "Mo(CO)₅* + H₂ → Mo(CO)₄(H₂)* + CO", "r²SCAN+rVV10": {"top_eV": 1.34, "reaction_energy_with_the_by_product_in_the_gas_eV": 1.22}}]}}, "comparison": {"about": "These are calculated steps on ideal slabs, and no forecast of whether or where a film grows, even where the methods agree. A rule that we built on such steps called 22 of 50 published cases of selective deposition rightly (44%), where always saying “no selectivity” gets 25. What follows comes from the same states as the rates above. The precursor's uptake is how often an empty site gains it for at least a second. Where the bound molecule stays that long, every collision is assumed to count, less any that a calculated saddle before that state turns back. Otherwise it's the collisions times the chance of its likeliest reaction that leaves its central atom there. It has a range where a product can fall back or carry that atom off, or where the whole molecule, if it ignored its neighbours, would fill most sites but leaves within a second, as the further step that uses that state up takes a second or no time. Where r²SCAN+rVV10 has a by-product leave within that second, its calculated exit is the further step, and gives no range.", "log10_of_the_precursor's_uptake_on_Mo(110)_over_that_on_SiOCH": {"r²SCAN+rVV10": [13.7, 11.7, 10.3], "rev-vdW-DF2": [14.6, 12.5, 11.0], "optB88-vdW": [11.0, 9.6, 8.6], "spread": [3.6, 2.9, 2.4]}, "at_250_C": "By r²SCAN+rVV10, on Mo(110) the precursor binds by 5.4 eV and stays, and is assumed to be taken up at every collision, which is an upper limit, as any barrier on its way in is left out. On Mo(110) its bound state already has a bond far longer than in the gas, and so is partly reacted. On SiOCH the precursor is taken up by reacting (Mo(CO)₆ → Mo(CO)₅* + CO), at about 10^-8 s⁻¹. Its calculated uptake is at least tenfold faster on Mo(110) by all 3 methods."}, "run_times": {"about": "Measured hours of all the calculations that this pair draws on, most of which other records share. A card is a GPU.", "programs": ["dft", "dft", "PET-MAD-S 1.6.0", "simple-dftd3 1.7"], "r²SCAN+rVV10": {"core_hours": 271.83}, "rev-vdW-DF2": {"core_hours": 20.89}, "optB88-vdW": {"core_hours": 19.75}, "HSE06-D3(BJ)": {"core_hours": 31.12, "card_hours": 0.03}, "ωB97M-V": {"core_hours": 72.63, "card_hours": 0.07}, "searches, and other runs": {"core_hours": 166.81, "card_hours": 0.12}}}